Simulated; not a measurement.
{"material": "amorphous SiO₂/largely crystalline HfO₂ with an oxide layer of 75% Pb and 25% Sc", "family": "dipole layers between amorphous silica and largely crystalline hafnia", "design": {"dopant": "Sc", "codopant": "Pb", "share": 75}, "added_cations_1e14_per_cm2": {"Pb": 5.44, "Sc": 1.81}, "method": "Learned potentials made this structure. NEP89 quenched the two films, and PET-MAD relaxed them, and then, with every mass set to 25 u, melted the middle of the stack at 5000 K, held it at 3200 K for 4.5 ps, cooled it to 1400 K in 9 ps and then to 100 K, and relaxed it. r²SCAN at 500 eV (PAW, Γ point, dipole correction) then relaxed it for up to 12 steps, towards 0.12 eV/Å. Atoms tagged 0 stayed where the potentials put them, and those tagged 2 moved as one body. The undoped stacks' and crystalline oxides' values were calculated beforehand in the DFT code, with the same PAW files. A threshold shift is the vacuum step of a blank, which is the same stack with a layer of HfO₂, less this stack's.", "check_against_measurements": "This method missed its check: for six elements, differences between mean shifts were 0.32 V off, where 0.25 was allowed and predicting no change gives 0.44. That supports a large change's direction, and not its size. The other quantities are unchecked. No measured shift was compared for Pb. Measured with Sc alone, in other stacks: −0.05 V for a whole film of its oxide, with fixed charge taken out (Adachi et al., ECS Transactions 11(4), 157, 2007).", "limits": "There is no silicon channel, gate metal or fixed charge, and the layer was put at the interface by hand. The potentials have no explicit long-range electrostatics. PET-MAD's energies favour large dipoles more than r²SCAN's do, so it probably exaggerates differences between layers. The slab's free faces can set its gap. The melt's height is fixed by an assumed volume for each oxide, which the added thickness mostly repeats.", "note": "This is one small glass. Its step scatters from glass to glass by 0.6 to 1.2 V, depending on the layer, so only the mean of many is a prediction. A state's shares are as the DFT code divides it among the atoms, and another division would give other shares.", "zero_of_the_shifts": "The blank only adds HfO₂ to HfO₂, which should shift nothing, yet its vacuum step lies 0.26 ± 0.05 V from that of the stack with no layer, for an unknown cause. So the zero of these shifts is unsure by about that much, and those from the blank were mostly more negative than the measured ones.", "threshold_shift_of_all_cells_V": {"mean": -0.781, "standard_error": 0.069, "cells": 127, "mean_from_the_stack_with_no_layer": -0.507}, "r2SCAN": {"vacuum_step_hafnia_less_silica_eV": -0.9, "slab_gap_eV": 4.044, "highest_filled_state_shares": {"O": 0.76, "Si": 0.02, "Hf": 0.01, "Sc": 0.01, "Pb": 0.2}, "lowest_empty_state_shares": {"O": 0.38, "Si": 0.02, "Hf": 0.05, "Sc": 0.01, "Pb": 0.54}, "threshold_shift_V": -0.625, "largest_force_left_eV_per_angstrom": 0.093, "dopants": {"Pb": {"effective_coordination_number": 3.33, "oxygen_bond_angstrom": 2.345, "share_of_its_oxygens_on_Si": 0.45, "share_of_its_oxygens_on_Hf": 0.65}, "Sc": {"effective_coordination_number": 4.89, "oxygen_bond_angstrom": 2.078, "share_of_its_oxygens_on_Si": 0.5, "share_of_its_oxygens_on_Hf": 0.5}}, "Si_O_Si_bridges": 41, "oxygens_on_one_Si": 14, "O_O_bonds": 0}, "structure_from_the_learned_potentials": {"cell_angstrom": [10.5, 10.5, 29.0], "elements": "O Si Si O O O Si O O O O Si O Si Si O Si Si O O O Si Si O O O O O O O O O Si O O O Si Si O O O Si O O O O Si O Si O Si O O O O Si O O Si Si O O Si Si O O Si O Si O O O Hf O O Hf O O Hf O O O Hf Hf Hf O O Hf O O Hf O O Hf O O O Hf O O O O O O Hf Hf O O O O O O O O O O O Hf Hf O O O O O O Hf Hf O O Hf O O Hf Hf Hf O O O O Hf O Hf Hf Hf O O O O Sc O O Pb Pb Sc O Pb O Pb O Pb Pb", "tags": "11011110011110101111101110110111100101000000001100000110011111001001000012212211222112212211122211111112211121121222122111212212221122222111122111111111111111111", "positions_angstrom": [[1.289, 2.233, 9.182], [0.805, 8.582, 9.261], [0.545, 3.571, 8.608], [8.967, 1.372, 13.355], [0.209, 4.554, 9.836], [6.025, 2.4, 14.237], [5.046, 2.348, 12.972], [4.433, 6.752, 5.022], [5.133, 9.379, 5.517], [7.212, 9.607, 9.192], [4.834, 5.368, 9.244], [10.158, 6.024, 10.351], [0.443, 7.795, 16.47], [8.955, 9.348, 6.658], [3.9, 10.491, 11.484], [5.259, 4.156, 5.077], [0.092, 9.098, 15.46], [2.597, 10.405, 16.687], [2.353, 0.768, 18.079], [5.787, 3.094, 11.718], [9.038, 4.45, 14.149], [8.358, 6.497, 7.912], [10.296, 5.105, 13.356], [3.643, 3.088, 13.267], [1.343, 10.011, 9.867], [4.256, 7.725, 7.459], [8.858, 6.345, 9.438], [9.856, 5.848, 11.922], [6.817, 6.023, 7.835], [4.834, 0.755, 12.578], [3.244, 9.146, 12.095], [0.531, 8.962, 13.934], [5.961, 0.146, 9.205], [9.848, 2.943, 7.634], [9.446, 10.3, 7.872], [9.706, 8.684, 9.599], [4.066, 5.213, 5.456], [1.419, 1.073, 10.331], [5.896, 3.523, 7.488], [5.955, 1.586, 5.562], [10.474, 4.151, 5.345], [6.244, 3.152, 5.942], [1.408, 8.662, 7.695], [2.59, 8.597, 5.454], [10.284, 9.016, 5.733], [8.441, 7.936, 7.232], [6.962, 2.846, 10.631], [8.866, 0.346, 10.687], [6.064, 0.06, 6.176], [7.864, 3.404, 5.755], [1.165, 8.214, 6.162], [2.559, 4.74, 5.008], [1.379, 4.453, 7.511], [6.496, 1.58, 9.725], [0.411, 1.508, 11.521], [1.242, 4.994, 5.959], [0.971, 6.608, 5.991], [3.033, 6.95, 9.432], [9.301, 1.464, 11.806], [8.787, 9.954, 9.364], [4.822, 10.061, 10.195], [7.062, 4.16, 9.713], [9.262, 3.897, 6.42], [3.867, 6.323, 8.248], [2.92, 6.253, 12.204], [5.434, 0.229, 7.676], [4.122, 8.143, 5.861], [0.821, 7.16, 10.136], [6.134, 4.733, 8.549], [9.126, 5.378, 7.062], [7.634, 10.082, 6.019], [3.843, 5.244, 7.054], [5.475, 2.212, 16.256], [5.599, 7.74, 22.175], [5.598, 10.463, 21.982], [10.418, 3.75, 17.43], [9.099, 7.739, 22.174], [7.351, 5.254, 23.937], [3.359, 2.599, 18.583], [7.044, 3.917, 19.691], [9.101, 10.463, 21.982], [0.348, 2.813, 23.987], [9.099, 3.961, 23.564], [8.751, 4.857, 19.906], [9.141, 1.128, 19.728], [3.848, 5.254, 23.937], [9.097, 2.489, 22.174], [1.824, 6.453, 16.028], [3.848, 8.062, 23.989], [7.348, 2.812, 23.992], [7.497, 9.68, 16.956], [0.518, 1.021, 20.366], [5.932, 8.381, 16.454], [9.1, 9.21, 23.565], [0.349, 8.062, 23.988], [0.35, 0.004, 23.939], [6.305, 9.284, 18.723], [2.261, 5.498, 19.665], [3.001, 7.444, 14.765], [5.628, 6.227, 18.107], [7.422, 6.377, 20.345], [9.007, 9.241, 15.747], [8.891, 10.354, 18.322], [0.348, 5.254, 23.937], [2.099, 3.96, 23.563], [4.689, 8.041, 18.165], [3.699, 0.631, 15.712], [6.888, 0.741, 16.079], [7.349, 0.003, 23.939], [3.719, 1.303, 20.342], [1.602, 3.726, 18.698], [9.1, 5.214, 21.979], [3.914, 6.588, 20.313], [2.1, 10.462, 21.982], [5.599, 5.214, 21.981], [5.599, 2.489, 22.176], [7.257, 1.146, 20.382], [5.599, 3.96, 23.564], [7.348, 6.625, 22.463], [0.884, 3.936, 12.976], [1.217, 4.538, 16.096], [0.297, 6.023, 20.154], [2.099, 2.488, 22.174], [9.745, 2.466, 16.166], [3.849, 2.813, 23.99], [3.848, 1.374, 22.465], [5.632, 5.263, 19.872], [7.349, 8.062, 23.991], [2.098, 5.214, 21.98], [2.099, 9.21, 23.564], [9.15, 5.272, 17.897], [1.106, 8.717, 19.467], [0.348, 6.624, 22.463], [5.6, 9.21, 23.565], [0.347, 1.374, 22.464], [2.098, 7.74, 22.172], [3.849, 0.004, 23.94], [2.623, 6.398, 17.905], [3.287, 8.966, 17.006], [2.135, 10.228, 19.924], [9.498, 3.001, 19.176], [7.348, 1.374, 22.465], [3.848, 6.625, 22.463], [5.487, 0.279, 19.805], [5.208, 1.535, 18.234], [3.935, 4.113, 19.724], [3.804, 3.207, 16.764], [2.903, 1.17, 10.967], [1.846, 7.691, 13.126], [3.971, 9.313, 19.649], [8.443, 2.745, 11.245], [4.668, 9.143, 14.714], [4.498, 7.25, 11.096], [8.304, 2.638, 14.8], [1.096, 10.275, 16.078], [7.28, 5.703, 16.437], [0.653, 6.261, 14.139], [9.852, 7.873, 18.701], [6.941, 3.549, 16.348], [2.618, 4.207, 11.491], [1.733, 2.62, 14.662]]}, "structure_after_r2SCAN": {"cell_angstrom": [10.5, 10.5, 29.0], "elements": "O Si Si O O O Si O O O O Si O Si Si O Si Si O O O Si Si O O O O O O O O O Si O O O Si Si O O O Si O O O O Si O Si O Si O O O O Si O O Si Si O O Si Si O O Si O Si O O O Hf O O Hf O O Hf O O O Hf Hf Hf O O Hf O O Hf O O Hf O O O Hf O O O O O O Hf Hf O O O O O O O O O O O Hf Hf O O O O O O Hf Hf O O Hf O O Hf Hf Hf O O O O Hf O Hf Hf Hf O O O O Sc O O Pb Pb Sc O Pb O Pb O Pb Pb", "tags": "11011110011110101111101110110111100101000000001100000110011111001001000012212211222112212211122211111112211121121222122111212212221122222111122111111111111111111", "positions_angstrom": [[1.335, 2.234, 9.141], [0.856, 8.583, 9.264], [0.545, 3.571, 8.608], [9.141, 1.478, 13.347], [0.198, 4.543, 9.836], [6.192, 2.448, 14.194], [5.195, 2.401, 12.951], [4.433, 6.752, 5.022], [5.133, 9.379, 5.517], [7.263, 9.613, 9.194], [4.829, 5.347, 9.243], [10.19, 6.029, 10.343], [0.923, 7.953, 16.437], [8.955, 9.348, 6.658], [4.01, 10.548, 11.475], [5.259, 4.156, 5.077], [0.602, 9.27, 15.456], [3.101, 10.625, 16.677], [2.853, 0.991, 18.058], [5.918, 3.086, 11.659], [9.316, 4.609, 14.253], [8.358, 6.497, 7.912], [10.521, 5.225, 13.359], [3.813, 3.189, 13.194], [1.429, 10.008, 9.853], [4.256, 7.725, 7.459], [8.879, 6.369, 9.442], [9.955, 5.906, 11.934], [6.817, 6.023, 7.835], [4.932, 0.809, 12.577], [3.427, 9.171, 12.068], [0.99, 9.117, 13.924], [6.038, 0.176, 9.175], [9.848, 2.943, 7.634], [9.446, 10.3, 7.872], [9.767, 8.708, 9.63], [4.066, 5.213, 5.456], [1.505, 1.079, 10.293], [5.896, 3.523, 7.488], [5.955, 1.586, 5.562], [10.474, 4.151, 5.345], [6.244, 3.152, 5.942], [1.408, 8.662, 7.695], [2.59, 8.597, 5.454], [10.284, 9.016, 5.733], [8.441, 7.936, 7.232], [7.08, 2.856, 10.568], [8.915, 0.334, 10.729], [6.064, 0.06, 6.176], [7.864, 3.404, 5.755], [1.165, 8.214, 6.162], [2.559, 4.74, 5.008], [1.379, 4.453, 7.511], [6.625, 1.606, 9.636], [0.503, 1.524, 11.476], [1.242, 4.994, 5.959], [0.971, 6.608, 5.991], [3.093, 6.987, 9.456], [9.405, 1.499, 11.785], [8.835, 9.964, 9.384], [4.917, 10.127, 10.187], [7.126, 4.186, 9.671], [9.262, 3.897, 6.42], [3.867, 6.323, 8.248], [3.214, 6.278, 12.181], [5.434, 0.229, 7.676], [4.122, 8.143, 5.861], [0.866, 7.132, 10.075], [6.134, 4.733, 8.549], [9.126, 5.378, 7.062], [7.634, 10.082, 6.019], [3.843, 5.244, 7.054], [5.85, 2.414, 16.214], [6.158, 8.001, 22.145], [6.157, 10.724, 21.952], [10.92, 3.867, 17.445], [9.658, 8.001, 22.144], [7.91, 5.515, 23.906], [3.869, 2.838, 18.604], [7.56, 4.184, 19.62], [9.66, 10.724, 21.952], [0.907, 3.074, 23.956], [9.658, 4.222, 23.533], [9.282, 5.076, 19.878], [9.695, 1.296, 19.743], [4.407, 5.515, 23.906], [9.656, 2.75, 22.144], [2.244, 6.535, 16.007], [4.407, 8.323, 23.958], [7.908, 3.073, 23.962], [8.033, 9.996, 16.902], [1.089, 1.27, 20.343], [6.457, 8.729, 16.38], [9.659, 9.471, 23.535], [0.909, 8.323, 23.958], [0.909, 0.266, 23.909], [6.884, 9.536, 18.696], [2.791, 5.72, 19.638], [3.399, 7.488, 14.734], [6.179, 6.519, 18.057], [7.979, 6.622, 20.312], [9.522, 9.474, 15.738], [9.434, 10.561, 18.306], [0.907, 5.516, 23.906], [2.659, 4.221, 23.533], [5.294, 8.33, 18.116], [4.17, 0.876, 15.692], [7.522, 1.126, 16.067], [7.908, 0.264, 23.909], [4.274, 1.55, 20.325], [2.109, 3.928, 18.726], [9.66, 5.475, 21.949], [4.448, 6.848, 20.263], [2.659, 10.724, 21.952], [6.159, 5.475, 21.95], [6.159, 2.75, 22.146], [7.805, 1.399, 20.351], [6.159, 4.222, 23.533], [7.908, 6.886, 22.433], [1.064, 4.033, 12.931], [1.662, 4.617, 16.045], [0.834, 6.273, 20.132], [2.659, 2.75, 22.144], [10.192, 2.602, 16.181], [4.408, 3.074, 23.959], [4.408, 1.635, 22.434], [6.172, 5.549, 19.822], [7.909, 8.323, 23.96], [2.657, 5.475, 21.95], [2.658, 9.471, 23.534], [9.709, 5.43, 17.848], [1.596, 8.989, 19.435], [0.907, 6.885, 22.432], [6.159, 9.472, 23.535], [0.907, 1.635, 22.433], [2.658, 8.002, 22.142], [4.408, 0.265, 23.91], [3.045, 6.556, 17.849], [3.823, 9.188, 16.953], [2.677, 10.453, 19.905], [10.002, 3.187, 19.2], [7.907, 1.636, 22.435], [4.408, 6.886, 22.432], [6.039, 0.53, 19.778], [5.695, 1.706, 18.18], [4.488, 4.367, 19.695], [4.304, 3.488, 16.815], [2.983, 1.192, 10.944], [2.178, 7.735, 13.116], [4.524, 9.572, 19.594], [8.567, 2.764, 11.165], [5.028, 9.26, 14.682], [4.697, 7.326, 11.001], [8.65, 2.699, 14.902], [1.611, 10.441, 16.06], [7.872, 5.888, 16.289], [0.934, 6.373, 14.092], [10.353, 8.081, 18.672], [7.312, 3.789, 16.214], [2.787, 4.274, 11.406], [1.924, 2.697, 14.563]]}, "run_times": ["melt and quench of 2 cells with the learned potential PET-MAD, 64 runs (161 atoms): 2,574 to 8,389 s each on 4 vCPUs (AMD EPYC, Intel Xeon).", "r²SCAN relaxation, 128 runs (161 atoms): 114 to 1,259 s each on 16 vCPUs (AMD EPYC, Intel Xeon).", "HSE06 single point, 4 runs (161 atoms): 429 to 962 s each on 16 vCPUs (AMD EPYC, Intel Xeon)."]}